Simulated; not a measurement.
{"formula": "KInO", "space_group": "C2/m", "property": "core-level binding energy in X-ray photoemission", "of": {"line": "K 2p3/2"}, "method": {"name": "HSE06 without the valence electrons' spin–orbit coupling, with a core electron taken out of one atom in a supercell of 36 atoms, and the valence electrons relaxed (ΔSCF)", "program": "dft", "known_error": "In our tests without moments, this calculation in HSE06 missed 25 measured lines of B to Ti by 0.45 eV on average, mostly on the low side."}, "notes": ["The hole leaves the supercell charged. The DFT code adds 0.41 eV for its periodic images, with the electrons' permittivity of 4.7 to 6.4 that it gives in r²SCAN.", "Counted from the valence band's top, an energy tells as much of that top as of the atom's charge, and a spectrum that is counted from the Fermi level would lie higher.", "The energies are the calculation's own, with no measured line to set their scale. In the supercell, the DFT code's search for a lower state of the electrons was off. Satellites, vibrations and surfaces are left out.", "The remaining notes are on the crystal's structure and ground state.", "The gap of an oxide of Zn, Cd, In or tetravalent Sn in r²SCAN+rVV10 is often half the real one."], "structure": {"cell": {"a": 12.972, "b": 3.45, "c": 6.205, "beta": 106.19}, "sites": [["K", "4i", 0.1205, 0, 0.3435], ["In", "4i", 0.3549, 0, 0.149], ["O", "4i", 0.2508, 0, 0.7993]], "relaxed_in": "r²SCAN+rVV10", "starting_structure": "a calculated one, made by putting other elements into a structure from the Materials Project or the Crystallography Open Database and relaxing it with the learned potential PET-OMat"}, "values": {"binding_energy_from_the_valence_band_top_eV": 292.5, "counted_from": "the valence band's top"}, "ground_state": {"method": "r²SCAN+rVV10", "program": "dft", "energy_above_hull_meV_per_atom": 44, "magnetic_order": "none"}, "notes_on_the_results": {"notes": ["The same calculation in plain r²SCAN gives 295.26 eV. Part of that difference is the core's own, and alike in all of the element's crystals."]}, "run_times": {"this_property": ["HSE06 single point (6 atoms, 72 k-points): 12 s on 16 vCPUs (Intel Xeon).", "r²SCAN DFPT permittivity and Born charges with their ground state (6 atoms, 240 k-points, further k-points of its own for the field's response): 23 s on 16 vCPUs (Intel Xeon).", "pydefect, image-charge correction: 1 s on 4 vCPUs (AMD EPYC).", "HSE06 ΔSCF core-level binding energy from a ground state and a spin-polarised core-hole run (36 atoms, 12 k-points): 15 min on 32 vCPUs (Intel Xeon).", "r²SCAN+rVV10 single point (6 atoms, 72 k-points): 6 s on 4 vCPUs (Intel Xeon).", "r²SCAN single point (6 atoms, 72 k-points): 6 s on 4 vCPUs (Intel Xeon).", "r²SCAN ΔSCF core-level binding energy from a ground state and a spin-polarised core-hole run (36 atoms, 12 k-points): 74 s on 16 vCPUs (Intel Xeon).", "Together these used 8.4 vCPU-hours."]}}